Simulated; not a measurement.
{"formula": "YZr4O9", "space_group": "P1", "property": "surface energy and band edges", "of": {"face": "(2 0 3)", "terminations": ["Zr2O4, with YZrO3 at 0.17 Å beneath it as cut", "ZrO, with O at 0.10 Å beneath it as cut"]}, "method": {"name": "r²SCAN on a slab, with HSE06 for the band edges that are marked so", "program": "dft", "known_error": "Magnets with a gap are untested, and on ten faces of other crystals ionisation energies were on average 0.8 eV too low in r²SCAN and 0.4 eV off in HSE06, and up to 1.7 and 1.1 too low."}, "notes": ["The slab was started in the crystal's magnetic order, and no other was tried at the face.", "The cut breaks 14.6 Zr–O (2.07 to 2.31 Å) and 4.2 Y–O (2.31 to 2.41 Å) bonds per nm², for the two new faces together.", "The slab's two sides differ, so its energy and stress are their means, and any pair of numbers is in the order of the terminations.", "The slab's atoms weren't shaken in DFT, so any distortion that orders the orbitals at the face may have been missed. In our tests with a U on six faces whose ions have a choice of orbitals, shaking lowered two surface energies, by 12 and 23%.", "The slab is bare and stoichiometric. A learned potential (PET-OMat) chose its cut and starting positions, from which r²SCAN relaxed it, with its middle held. A reconstruction may have been missed.", "The remaining notes are on the crystal's structure and ground state.", "r²SCAN can choose the wrong magnetic order, or give one to a crystal that really has none."], "caution": "Some of these results are doubtful; see the notes after them.", "values": {"mean_surface_energy_J_per_m2": 1.36, "ionisation_energy_eV": [2.61, 2.6], "electron_affinity_eV": [2.24, 2.23], "ionisation_energy_hse06_eV": [2.81, 2.82], "electron_affinity_hse06_eV": [1.85, 1.86], "mean_tensile_surface_stress_averaged_over_directions_N_per_m": 1.0, "outer_atoms_move_out_from_slab_middle_A": [{"Zr": -0.38, "O": {"least": -0.15, "greatest": 0.08}}, {"Zr": -0.37, "O": -0.13}]}, "structure": {"cell": {"a": 5.193, "b": 6.144, "c": 6.252, "alpha": 80.55, "beta": 69.04, "gamma": 67.4}, "sites": [["Y", "1a", 0, 0, 0], ["Zr", "1a", 0.2536, 0.4237, 0.2126], ["Zr", "1a", 0.3607, 0.8475, 0.4292], ["Zr", "1a", 0.6423, 0.2449, 0.5503], ["Zr", "1a", 0.7587, 0.6566, 0.7957], ["O", "1a", 0.0544, 0.1662, 0.2788], ["O", "1a", 0.2235, 0.4902, 0.548], ["O", "1a", 0.3895, 0.7348, 0.1248], ["O", "1a", 0.4248, 0.9717, 0.7242], ["O", "1a", 0.5731, 0.0855, 0.2925], ["O", "1a", 0.6477, 0.3435, 0.8847], ["O", "1a", 0.7289, 0.5792, 0.4826], ["O", "1a", 0.9488, 0.935, 0.6652], ["O", "1a", 0.9968, 0.6279, 0.0086]], "relaxed_in": "r²SCAN", "starting_structure": "a calculated one from the Materials Project", "slab": {"atoms": 126, "thickness_A": 16.1, "surface_cell": {"a": 6.14, "b": 15.78, "gamma": 81.9}}}, "ground_state": {"method": "r²SCAN", "program": "dft", "energy_above_hull_meV_per_atom": 83, "magnetic_order": "ferromagnetic", "kind_of_order_is_decided_in_this_method": false}, "notes_on_the_results": {"notes": ["The surface stress isn't converged with thickness: a thinner slab gives 1.5 N/m.", "The remaining notes are on the crystal's structure and ground state.", "The magnetic order is undecided, since the lowest states are too close to rank with confidence.", "The gap depends on the order: in r²SCAN and on the same k-points, another state, with opposed spins and no net moment, has a gap that is 0.12 eV wider.", "In r²SCAN, a gap as narrow as this crystal's is often half the real one, or less."]}, "run_times": {"this_property": ["The learned potential PET-OMat, first guess at the structure, which DFT may not use (14 atoms): 11 s on 4 vCPUs (AMD EPYC).", "The learned potential PET-OMat, screening and relaxations of candidate slabs, 3 runs (at most 96 atoms): from 75 s (1 face) to 5.7 min (20 faces) on 16 vCPUs (Intel Xeon), summing to 9.3 min.", "r²SCAN single point, 6 runs (spin-polarised): from 4 s (28 atoms, 90 k-points) to 12 s (28 atoms, 648 k-points) on one H100 GPU, summing to 48 s.", "r²SCAN single point (14 atoms, 165 k-points, spin-polarised): 28 s on 4 vCPUs (AMD EPYC 9R45).", "r²SCAN single point, 3 runs (84 atoms, 54 k-points, spin-polarised, cell with vacuum): 6.9 to 8.9 min each on 32 vCPUs (AMD EPYC), summing to 23 min.", "r²SCAN single point, 3 runs (84 atoms, 15 k-points, spin-polarised, cell with vacuum): 3.6 to 9.3 min each on 16 vCPUs (AMD EPYC), summing to 18 min.", "r²SCAN relaxation in a fixed cell, 4 runs (spin-polarised, cell with vacuum): from 3.1 min (56 atoms, 12 k-points, 8 steps) to 5.9 min (84 atoms, 12 k-points, 8 steps) on 16 vCPUs, summing to 17 min.", "r²SCAN relaxation in a fixed cell, 6 runs (spin-polarised, cell with vacuum): from 76 s (28 atoms, 20 k-points, 7 steps) to 8.9 min (126 atoms, 8 k-points, 8 steps) on 16 vCPUs (AMD EPYC), summing to 29 min.", "r²SCAN single point, 16 runs (spin-polarised): from 14 s (14 atoms, 190 k-points) to 8.6 min (84 atoms, 54 k-points, cell with vacuum) on 16 vCPUs (AMD EPYC), summing to 43 min.", "r²SCAN single point (126 atoms, 36 k-points, spin-polarised, cell with vacuum): 11 min on 32 vCPUs (AMD EPYC).", "r²SCAN single point with band energies, 3 runs (bands at 17 k-points, spin-polarised, cell with vacuum): from 4.1 min (84 atoms, 15 k-points) to 8.4 min (126 atoms, 10 k-points) on 16 vCPUs (AMD EPYC), summing to 21 min.", "HSE06 single point with band energies (14 atoms, 48 k-points, bands at 6 k-points, spin-polarised): 42 s on 16 vCPUs (AMD EPYC).", "r²SCAN single point with band energies, 2 runs (14 atoms, bands at 1 k-point, spin-polarised): 30 s (48 k-points) and 57 s (126 k-points) on 4 vCPUs (Intel Xeon Platinum 8488C).", "HSE06 single point, 4 runs (spin-polarised, cell with vacuum): from 3.3 min (56 atoms, 6 k-points) to 12 min (84 atoms, 6 k-points) on 16 vCPUs (AMD EPYC), summing to 28 min.", "Together these used 62 vCPU-hours and 48 s of an H100.", "These runs were for 5 cuts of its faces together."]}}